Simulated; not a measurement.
{"material": "amorphous Hf₅₁Al₄₉ oxynitride with 34% N", "family": "amorphous high-κ oxides", "design": {"base": "Al", "second": "Hf", "second_percent": 51, "third": null, "third_percent": 0, "fourth": null, "fourth_percent": 0, "nitrogen": 34}, "nominal_atomic_percent": {"Al": 19.6, "Hf": 20.4, "N": 20.4, "O": 39.6}, "method": "One cell of this glass, which learned potentials quenched from the melt and DFT then relaxed. One cell's values scatter about the glass's. Springs kept the hot anions from pairing. So fast a quench leaves more disorder than a real glass has, and the composition may really crystallise or unmix. VASP then calculated the cells in r²SCAN+rVV10 at one k-point, without spin. A cell counts as relaxed if no force is over 0.15 eV/Å. A learned potential proposes how the ions follow a strain or a field, and directions in which it slides are pinned. That can leave one cell's modulus a fifth too high. The moduli are Voigt's averages, an upper bound. Neighbours are counted within 1.32 times the cation's usual distance to its three nearest anions, and their means are over the cations. The mean bond length averages each kind of bond's median. The formation energy is from the elements' crystals and molecules, whose runs had their own cutoff and k-meshes, with no correction. The electrons' responses are plain r²SCAN's. The spectrum is of independent electrons on a finer mesh, with the empty bands raised by HSE06's shift. Tauc's line is fitted where α is 30,000 to 200,000 per cm, and no gap is given where it ends well below the cells' lowest transitions. The index is at 633 nm, from ε∞ in a finite field, with that spectrum's dispersion.", "check_against_measurements": {"summary": "Against measurements on dense films and bulk glasses of oxides and oxynitrides, this method's mean error, and its root-mean-square error in a change, were: density 1% low and 5% (45 cases); Young's modulus 18% low and 21% (29 cases); index 1% high and 3% (34 cases); dielectric constant κ 3% low and 37% (76 cases); Tauc gap 13% low and 23% (31 cases, and 1 with no value). Over amorphous materials of all sorts, they were 1% high and 2% for 50 bond lengths, and 1% high and 13% for 53 coordination numbers. No formation energy or thermal conductivity was compared.", "properties": {"density": {"bar": "met", "least_change_taken_as_resolved": "12%"}, "Young's modulus": {"bar": "missed, with an error in a change of 21% (23% among films), against a bar of 11% and 64% for predicting no change", "least_change_taken_as_resolved": "26%"}, "refractive index": {"bar": "missed, with an error in a change of 4.1% among films, against a bar of 3.5% and 19% for predicting no change", "least_change_taken_as_resolved": "7%"}, "dielectric constant κ": {"bar": "missed, with an error in a change of 37% (45% among films), against a bar of 15% and 90% for predicting no change", "least_change_taken_as_resolved": "57%"}, "Tauc gap": {"bar": "missed, with an error in a change of 23%, against a bar of 9% and 39% for predicting no change", "least_change_taken_as_resolved": "26%"}, "mean bond length": {"bar": "missed, with an error in a change of 2.7% among films, against a bar of 2% and 22% for predicting no change", "least_change_taken_as_resolved": "4%"}, "mean coordination number": {"bar": "missed, with an error in a change of 13% (15% among films), against a bar of 10% and 69% for predicting no change", "least_change_taken_as_resolved": "17%"}}}, "atoms_in_the_cell": {"Al": 19, "Hf": 21, "N": 21, "O": 39}, "density_g_per_cm3": 7.134, "youngs_modulus_gpa": 164.089, "mean_coordination": 5.05, "mean_bond_length_angstrom": 1.995, "formation_energy_ev_per_atom": -2.745, "static_dielectric_constant": 16.112, "refractive_index": 2.139, "tauc_gap_ev": 3.93, "bulk_modulus_gpa": 141.616, "shear_modulus_gpa": 62.779, "electronic_dielectric_constant": 4.385, "hse06_gap_between_levels_at_gamma_ev": 3.91, "failures": [], "structure_from_the_learned_potential": {"cubic_cell_side_angstrom": 10.668, "positions_angstrom": {"Al": [[9.355, 4.751, 4.025], [8.996, 4.01, 1.149], [7.954, 7.947, 10.317], [2.306, 3.33, 8.934], [0.273, 9.584, 2.438], [0.571, 8.179, 0.09], [4.3, 3.775, 4.173], [2.782, 1.345, 4.221], [3.229, 9.876, 1.74], [4.891, 6.943, 9.777], [0.803, 7.159, 3.013], [0.221, 1.355, 7.387], [1.385, 3.972, 6.45], [7.518, 8.607, 5.69], [7.963, 2.542, 5.656], [3.755, 6.87, 3.411], [6.72, 1.431, 3.224], [2.597, 5.596, 0.771], [3.492, 5.076, 7.291]], "Hf": [[4.65, 7.768, 6.624], [5.616, 4.423, 1.59], [10.043, 6.246, 6.219], [6.035, 9.177, 2.687], [10.288, 9.035, 8.045], [6.629, 5.897, 4.622], [5.524, 2.507, 8.989], [3.461, 10.092, 9.125], [3.176, 2.137, 1.01], [1.817, 9.026, 5.759], [9.465, 0.066, 5.319], [7.058, 10.592, 8.025], [4.94, 0.476, 5.968], [10.338, 1.903, 2.582], [8.086, 0.544, 0.337], [8.589, 7.615, 2.876], [8.873, 3.092, 8.798], [0.714, 0.585, 10.34], [0.067, 5.66, 9.258], [7.355, 5.789, 7.772], [1.514, 4.316, 3.718]], "N": [[10.328, 7.938, 1.795], [8.078, 6.897, 6.167], [6.477, 7.875, 4.165], [5.969, 9.301, 6.615], [10.076, 1.297, 9.046], [7.344, 8.233, 1.394], [2.22, 6.087, 2.605], [9.29, 5.053, 7.802], [0.487, 10.473, 6.467], [7.364, 1.601, 9.418], [1.218, 9.529, 9.38], [0.1, 4.488, 5.296], [2.926, 4.523, 5.427], [10.225, 3.999, 2.616], [9.696, 7.607, 9.613], [9.848, 4.127, 10.229], [0.567, 7.716, 6.869], [4.889, 0.677, 8.164], [1.661, 4.927, 8.032], [5.001, 5.436, 3.442], [8.565, 9.748, 6.907]], "O": [[6.724, 1.559, 6.442], [4.139, 6.497, 8.214], [2.43, 3.972, 0.034], [1.271, 8.68, 3.805], [3.225, 0.716, 2.655], [6.713, 6.902, 9.399], [1.611, 9.501, 1.257], [3.456, 7.602, 5.042], [1.55, 2.45, 7.328], [3.292, 3.449, 2.657], [4.987, 2.9, 0.269], [7.363, 4.641, 0.891], [10.599, 0.178, 3.603], [3.235, 9.027, 7.315], [4.13, 8.5, 2.437], [4.199, 2.17, 4.982], [3.078, 10.612, 5.245], [6.73, 0.371, 1.787], [5.622, 5.809, 6.427], [1.304, 2.283, 4.038], [5.93, 2.991, 3.083], [1.489, 6.652, 10.549], [3.987, 3.635, 8.228], [8.312, 1.594, 4.146], [6.893, 3.875, 8.258], [3.83, 0.169, 0.389], [4.404, 5.874, 0.471], [4.447, 8.602, 9.872], [5.913, 0.107, 4.125], [10.176, 6.555, 4.084], [8.654, 2.242, 1.406], [8.048, 5.688, 3.151], [7.699, 9.621, 9.696], [9.941, 10.655, 1.115], [7.913, 4.189, 5.132], [9.403, 2.021, 6.547], [2.405, 1.638, 9.666], [1.153, 1.827, 1.297], [8.688, 9.152, 4.283]]}}, "structure_relaxed_by_dft": {"cubic_cell_side_angstrom": 10.643, "positions_angstrom": {"Al": [[9.331, 4.763, 3.984], [9.018, 3.979, 1.093], [7.966, 7.941, 10.29], [2.337, 3.366, 8.904], [0.24, 9.537, 2.437], [0.59, 8.17, 0.091], [4.316, 3.764, 4.147], [2.77, 1.326, 4.223], [3.191, 9.847, 1.741], [4.917, 6.938, 9.782], [0.746, 7.109, 3.013], [0.257, 1.373, 7.338], [1.415, 4.059, 6.458], [7.458, 8.596, 5.655], [7.951, 2.568, 5.655], [3.714, 6.855, 3.4], [6.69, 1.446, 3.259], [2.603, 5.583, 0.779], [3.697, 5.027, 7.167]], "Hf": [[4.635, 7.754, 6.612], [5.64, 4.428, 1.581], [9.938, 6.251, 6.207], [5.973, 9.196, 2.694], [10.222, 9.058, 8.057], [6.583, 5.858, 4.604], [5.526, 2.482, 9.018], [3.439, 10.048, 9.105], [3.173, 2.132, 1.017], [1.796, 8.975, 5.757], [9.428, 0.083, 5.301], [7.036, 10.568, 7.993], [4.912, 0.501, 5.982], [10.312, 1.886, 2.577], [8.043, 0.479, 0.38], [8.524, 7.616, 2.857], [8.863, 3.029, 8.755], [0.725, 0.606, 10.31], [0.116, 5.652, 9.213], [7.286, 5.734, 7.785], [1.54, 4.274, 3.726]], "N": [[10.272, 7.896, 1.776], [7.923, 6.865, 6.182], [6.44, 7.861, 4.136], [5.934, 9.29, 6.603], [10.055, 1.219, 8.97], [7.329, 8.347, 1.363], [2.183, 6.053, 2.602], [9.233, 5.074, 7.805], [0.485, 10.457, 6.437], [7.365, 1.582, 9.423], [1.237, 9.506, 9.373], [0.124, 4.538, 5.28], [2.943, 4.493, 5.389], [10.207, 3.994, 2.591], [9.702, 7.604, 9.608], [9.914, 4.059, 10.157], [0.496, 7.708, 6.864], [4.886, 0.675, 8.158], [1.732, 4.976, 8.029], [4.96, 5.445, 3.403], [8.529, 9.709, 6.854]], "O": [[6.718, 1.562, 6.418], [4.235, 6.471, 8.214], [2.451, 3.961, 0.048], [1.228, 8.62, 3.817], [3.24, 0.697, 2.667], [6.726, 6.881, 9.412], [1.579, 9.468, 1.268], [3.436, 7.581, 5.033], [1.539, 2.513, 7.321], [3.293, 3.421, 2.652], [5.003, 2.89, 0.318], [7.378, 4.603, 0.805], [10.555, 0.156, 3.593], [3.212, 8.956, 7.317], [4.092, 8.467, 2.426], [4.191, 2.161, 4.959], [3.054, 10.582, 5.268], [6.671, 0.43, 1.809], [5.468, 5.604, 6.363], [1.286, 2.247, 4.026], [5.94, 3.032, 3.134], [1.507, 6.641, 10.53], [4.03, 3.616, 8.211], [8.299, 1.623, 4.135], [6.886, 3.809, 8.206], [3.788, 0.16, 0.386], [4.417, 5.863, 0.491], [4.465, 8.594, 9.869], [5.907, 0.105, 4.15], [10.046, 6.566, 4.075], [8.666, 2.219, 1.347], [7.967, 5.671, 3.105], [7.753, 9.595, 9.613], [9.919, 10.623, 1.115], [7.933, 4.22, 5.134], [9.387, 2.056, 6.548], [2.414, 1.654, 9.629], [1.165, 1.816, 1.306], [8.645, 9.135, 4.263]]}}, "run_times": ["melt and quench on the learned potential PET-MAD-S 1.6 (with VASP's single points, to correct its pressure), 6 runs (100 atoms): 6,760 to 11,207 s each on 4 vCPUs (AMD EPYC).", "r²SCAN+rVV10 relaxation in VASP, 6 runs (100 atoms): 400 to 798 s each on 16 vCPUs (AMD EPYC, Intel Xeon).", "r²SCAN response to a field in VASP, 4 runs (100 atoms): 797 to 1,443 s each on 16 vCPUs (AMD EPYC, Intel Xeon).", "r²SCAN+rVV10 force constants in VASP, 4 runs (100 atoms): 511 to 1,308 s each on 16 vCPUs (AMD EPYC, Intel Xeon).", "r²SCAN+rVV10 elastic constants in VASP, 6 runs (100 atoms): 681 to 1,191 s each on 16 vCPUs (AMD EPYC, Intel Xeon).", "HSE06 levels in VASP, 4 runs (100 atoms): 143 to 218 s each on 16 vCPUs (AMD EPYC, Intel Xeon).", "r²SCAN optical spectrum in VASP, 4 runs (100 atoms): 547 to 796 s each on 16 vCPUs (AMD EPYC)."]}